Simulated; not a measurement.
{"formula": "LaFe4Sb12", "space_group": "Im-3", "property": "the thermal expansion, the Grüneisen parameter, and the volume and bulk modulus when warm", "method": {"name": "quasi-harmonic phonons, starting from the crystal as relaxed in r²SCAN", "program": "The DFT code; the learned potential PET-OMat", "settings": {"functional": "r2SCAN", "axes": false}, "run_in": "r²SCAN", "in_general": "Phonons at a few wavevectors are calculated with the crystal pulled and pushed, after relaxing it in the chosen functional. Grüneisen's relation gives the expansion, at the volume of 0 K. Further anharmonicity and magnetic disorder are left out. For 50 simple crystals at 300 K, PBEsol and r²SCAN were typically 5–10% off measurement, and one time in ten a quarter off (Adachi, 2009; Corruccini and Gniewek, 1961; others). The DFT code gives the forces and stresses. Our own scripts take the compliance and the phonons by finite differences, and sum over the modes. Learned potentials, on structures that they relaxed, usually guide the choice of wavevectors and swelling."}, "values": {"mean_linear_thermal_expansion_at_300_K_by_r²SCAN_in_10⁻⁶/K": null, "mean_linear_thermal_expansion_from_300_to_1000_K_by_r²SCAN_in_10⁻⁶/K": null, "mean_Grüneisen_parameter_at_300_K_by_r²SCAN": null, "thermal_pressure_coefficient_at_300_K_by_r²SCAN_in_MPa/K": null, "Reuss_bulk_modulus_at_300_K_by_r²SCAN_in_GPa": null, "heat_capacity_at_constant_pressure_at_300_K_by_r²SCAN_in_J/(K·mol_of_atoms)": null, "volume_at_300_K_with_vibrations_by_r²SCAN_in_Å³_per_atom": null, "mean_linear_thermal_expansion_at_300_K_in_the_full_quasi-harmonic_approximation_by_r²SCAN_in_10⁻⁶/K": null, "share_of_the_positive_part_of_the_expansion_at_300_K_that_modes_with_a_negative_Grüneisen_parameter_cancel_by_r²SCAN_in_%": null}, "structure": {"cell": {"a": 9.173}, "sites": [["La", "2a", 0, 0, 0], ["Fe", "8c", 0.25, 0.25, 0.25], ["Sb", "24g", 0, 0.1614, 0.3364]], "relaxed_in": "r²SCAN", "starting_structure": "a calculated one from the Materials Project"}, "notes_on_the_results": {"notes": ["Thermal expansion, quasi-harmonic to first order, in the DFT code with r²SCAN. The expansion isn't settled, since in at least one of its runs a moment ended 0.3 μB from its value in the relaxed crystal, because either the moments are delicate or that run settled in another magnetic state."]}, "run_times": {"this_calculation": ["The learned potential PET-OMat, relaxation, and quasi-harmonic phonons in supercells (17-atom unit cell): 75 s on 4 vCPUs (AMD EPYC).", "r²SCAN single point, 7 runs (34 atoms, 54 k-points, spin-polarised): 21 to 51 s each on 16 vCPUs, summing to 3.5 min.", "Together these used 60 vCPU-minutes."]}}